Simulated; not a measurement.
{"formula": "AlPSe", "space_group": "P2_1/m", "property": "relaxed structure and formation energy", "method": {"name": "r²SCAN+rVV10", "program": "dft", "known_error": "On layered crystals in our tests, it missed measured formation enthalpies by 0.08 eV per atom and volumes by 1.9% on average. Its competing phases and elements may have used any of our builds. Put on one zero, their energies agreed within 0.13 meV per atom in nine of ten, but about one magnetic run in fifty ended in another state."}, "notes": ["A learned potential took the relaxation's first steps, and DFT finished it. No distortion of lower symmetry was looked for, except any that an order of spins or orbitals brings, so the crystal may be unstable against one.", "The hull is built from a list of measured and predicted phases of these elements, in the same method. Most of those were relaxed by a learned potential and then loosely by DFT, which in a few left the potential's cell as it was.", "The formation energy is relative to fcc Al, black P (measured enthalpies usually start from red P or else from white P, which lies higher) and trigonal Se.", "Our list of phases has no other structure of this formula, so none was compared."], "caution": "Some of these results are doubtful; see the notes after them.", "values": {"formation_energy_eV_per_atom": -0.576, "energy_above_hull_meV_per_atom": 139, "cohesive_energy_eV_per_atom": 3.91, "band_gap_eV": 1.01, "gap_is_direct": false, "least_direct_gap_eV": 1.07, "density_g_per_cm3": 3.03, "volume_Å3_per_atom": 24.98, "magnetic_order": "none", "dimensions_of_bonding": 2, "is_polar": false, "nearest_neighbours_Å": {"Al–P": 2.33, "Al–Se": 2.41}, "neighbours": {"Al": "1 P at 2.33 Å and 3 Se (2 at 2.41 and 1 at 2.47 Å) [AlPSe₃ tetrahedron, angles 96 to 120°]", "P": "1 Al at 2.33 Å and 2 P at 2.34 Å", "Se": "3 Al (2 at 2.41 and 1 at 2.47 Å)"}, "shortest_distances_of_other_pairs_Å": {"Al–Al": 3.13}, "lowest_mixture_of_other_formulas": [{"formula": "Al2Se3", "space_group": "Pnma", "share_of_atoms": 0.556, "formation_energy_eV_per_atom": -0.996, "structure_is_by_analogy": true}, {"formula": "AlP", "space_group": "F-43m", "share_of_atoms": 0.222, "formation_energy_eV_per_atom": -0.729, "structure_is_from": "the Materials Project"}, {"formula": "P", "share_of_atoms": 0.222}], "energy_above_that_mixture_meV_per_atom": 139}, "structure": {"cell": {"a": 6.289, "b": 3.584, "c": 6.947, "beta": 106.85}, "sites": [["Al", "2e", 0.1043, 0.25, 0.3665], ["P", "2e", 0.125, 0.25, 0.0374], ["Se", "2e", 0.7285, 0.25, 0.409]], "relaxed_in": "r²SCAN+rVV10", "before_relaxation": {"source": "a calculated one from the Alexandria database", "space_group": "P2_1/m", "cell": {"a": 7.013, "b": 3.611, "c": 7.038, "beta": 106.61}, "sites": [["Al", "2e", 0.0883, 0.25, 0.3641], ["P", "2e", 0.1118, 0.25, 0.0385], ["Se", "2e", 0.7523, 0.25, 0.4151]]}}, "notes_on_the_results": {"notes": ["Through its 1 P and 3 Se, Al shares edges with 2 Al, and corners with 2 Al (Al–Se–Al 96°).", "The strongest bonds, judged by their lengths, form layers, and the shortest contact between those is Al–Se at 3.85 Å.", "The Al₂Se₃ in the mixture lies 5 meV per atom below a measured form, which is in space group Cc (COD 2310488).", "No moments survive from a start with parallel spins.", "The band gap is indirect, from a point near k = (0.29, 0, −0.1) to the zone-boundary point k = (0.5, 0, 0). At their nearest, the two edges' k-points lie 0.26 Å⁻¹ apart. The least direct gap lies at a point near k = (0.38, 0, −0.06). Here k is in the reciprocal axes of the conventional cell.", "At its size, the gap in r²SCAN+rVV10 is typically 20 to 40% too narrow, by our tests, and can be under half the real one."]}, "run_times": {"relaxation_and_ground_state": ["The learned potential PET-MAD, first guess at the structure, which DFT may not use (6 atoms): 14 s on 4 vCPUs (AMD EPYC).", "r²SCAN+rVV10 single point (6 atoms, 60 k-points, spin-polarised): 7 s on 4 vCPUs (AMD EPYC).", "r²SCAN+rVV10 relaxation, 3 runs (6 atoms): from 6 s (120 k-points, 5 steps) to 12 s (120 k-points, 11 steps) on 16 vCPUs (AMD EPYC), summing to 27 s.", "r²SCAN+rVV10 single point with band energies, 3 runs (6 atoms, 72 k-points): from 8 s (bands at 138 k-points) to 8 s (bands at 30 k-points) on 4 vCPUs (AMD EPYC), summing to 24 s.", "Together these used 10 vCPU-minutes."]}}